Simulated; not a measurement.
{"formula": "Zr2AgC", "space_group": "Cmcm", "property": "relaxed structure and formation energy", "method": {"name": "r²SCAN", "program": "dft", "known_error": "On alloys and other crystals with few anions or none in our tests, it missed measured formation enthalpies by 0.05 eV per atom and volumes by 1.5% on average. Its competing phases and elements may have used any of our builds. Put on one zero, their energies agreed within 0.13 meV per atom in nine of ten, but about one magnetic run in fifty ended in another state."}, "notes": ["A learned potential took the relaxation's first steps, and DFT finished it. No distortion of lower symmetry was looked for, except any that an order of spins or orbitals brings, so the crystal may be unstable against one.", "The hull is built from a list of measured and predicted phases of these elements, in the same method. Most of those were relaxed by a learned potential and then loosely by DFT, which in a few left the potential's cell as it was.", "In our tests the cohesive energies of 22 transition metals missed by 0.4 eV per atom on average, and a compound carries its elements' errors in proportion.", "The states at the Fermi level are averaged over about 0.1 eV.", "A label such as Zr1 counts that element's sites, in the structure's order.", "The formation energy is relative to ω-Zr (lower in r²SCAN than its usual form), fcc Ag and graphite.", "Our list of phases has no other structure of this formula, so none was compared."], "values": {"formation_energy_eV_per_atom": -0.584, "energy_above_hull_meV_per_atom": 2, "cohesive_energy_eV_per_atom": 6.05, "band_gap_eV": 0.0, "states_at_fermi_level_per_eV_per_atom": 0.66, "unenhanced_sommerfeld_coefficient_mJ_per_K2_per_mol_of_atoms": 1.55, "density_g_per_cm3": 7.44, "volume_Å3_per_atom": 16.88, "magnetic_order": "none", "dimensions_of_bonding": 3, "is_polar": false, "nearest_neighbours_Å": {"Zr–C": 2.27, "Ag–Ag": 2.78}, "neighbours": {"Zr1": "2 C at 2.27 Å (93° apart), 6 Ag (4 at 3.08 and 2 at 3.09 Å) and 7 Zr (1 at 3.19, 2 at 3.28 and 4 at 3.40 Å)", "Zr2": "4 C (2 at 2.31 and 2 at 2.36 Å), 1 Ag at 2.95 Å and 11 Zr at 3.17 to 3.40 Å", "Ag": "4 Ag (2 at 2.78 and 2 at 3.28 Å) and 7 Zr (1 at 2.95, 4 at 3.08 and 2 at 3.09 Å)", "C": "6 Zr (2 at 2.27, 2 at 2.31 and 2 at 2.36 Å) [CZr₆ octahedron, angles 86 to 94°]"}, "lowest_mixture_of_other_formulas": [{"formula": "Zr6C5", "space_group": "C2/m", "share_of_atoms": 0.55, "formation_energy_eV_per_atom": -0.975, "structure_is_from": "Alexandria"}, {"formula": "ZrAg", "space_group": "P4/nmm", "share_of_atoms": 0.4, "formation_energy_eV_per_atom": -0.123, "structure_is_from": "the Materials Project"}, {"formula": "Ag", "share_of_atoms": 0.05}], "energy_above_that_mixture_meV_per_atom": 2}, "structure": {"cell": {"a": 3.28, "b": 17.525, "c": 4.697}, "sites": [["Zr", "4c", 0, 0.1069, 0.25], ["Zr", "4c", 0, 0.2888, 0.25], ["Ag", "4c", 0, 0.4573, 0.25], ["C", "4c", 0, 0.6962, 0.25]], "relaxed_in": "r²SCAN", "before_relaxation": {"source": "a calculated one from the Open Quantum Materials Database", "space_group": "Cmcm", "cell": {"a": 3.29, "b": 17.659, "c": 4.705}, "sites": [["Zr", "4c", 0, 0.1079, 0.25], ["Zr", "4c", 0, 0.2886, 0.25], ["Ag", "4c", 0, 0.4567, 0.25], ["C", "4c", 0, 0.6967, 0.25]]}}, "notes_on_the_results": {"notes": ["Through its 2 C, Zr1 shares an edge with 1 Zr, and corners with 8 Zr (Zr–C–Zr 93 to 179°). Through its 4 C, Zr2 shares edges with 5 Zr, and corners with 10 Zr (Zr–C–Zr 91 to 179°). That count leaves out Ag.", "The relaxed crystal is itself among the listed phases, one from OQMD.", "No lower state came from starting with parallel or opposed spins."]}, "run_times": {"relaxation_and_ground_state": ["The learned potential PET-MAD, first guess at the structure, which DFT may not use (8 atoms): 12 s on 4 vCPUs (AMD EPYC).", "r²SCAN single point, 9 runs (8 atoms): from 8 s (288 k-points, light settings) to 29 s (288 k-points, spin-polarised, light settings) on 4 vCPUs (AMD EPYC), summing to 3.0 min.", "r²SCAN single point, 2 runs (16 atoms, 144 k-points, spin-polarised, light settings): 17 to 18 s each on 16 vCPUs (AMD EPYC).", "r²SCAN relaxation (8 atoms, 336 k-points, 5 steps): 9 s on 16 vCPUs (AMD EPYC).", "r²SCAN single point with band energies (8 atoms, 336 k-points, bands at 291 k-points): 10 s on 16 vCPUs (AMD EPYC).", "Together these used 27 vCPU-minutes."]}}